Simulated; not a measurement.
{"formula": "KSr2Ta3O10", "space_group": "P4/mmm", "property": "orbital make-up of the electronic states", "method": {"name": "r²SCAN, with Löwdin's projections of the states", "program": "our DFT code", "known_error": "In our tests on 61 crystals, our DFT code and VASP agreed within 0.05 eV on a centre and 1 point on a share nine times in ten, but another choice of orbitals often changes a share by 10 to 60% of itself, and typically moves a centre by 0.1 eV, or by 0.3 for an early metal's d and 0.7 for a metal's p."}, "notes": ["Our DFT code projects the states on free atoms' orbitals, made orthogonal by Löwdin's method, and our own script averages over energy, so counts and shares are approximate.", "A shell's centre is the mean energy of the middle 80% of its filled states, over all its element's atoms, and its marks are the means around their 10% and 90% points. Its count includes its share of the bonds, so a formally empty shell has one too.", "What a shell has below the lowest energy that is counted, as in the 2s bands of N, O and F, is left out, so its count can be short.", "Energies are from the valence-band top, and states are counted down to −12 eV, or −17 for K 3p. A shell may have gaps between its marks, so its centre is a mean and needn't be a level. Weight in a distant band can pull a mark far out, and the centre too.", "The shares of the highest filled and the lowest empty state are means over any states that are degenerate with them. Those within 0.3 eV can differ, since a flatter band nearby can outweigh that state.", "The rest of the states lies in shells that aren't named, such as most elements' outer s, or in no orbital, as between the atoms. Most metals' empty p shells aren't projected on, so their neighbours' counts and shares take in part of that weight.", "The empty d shell of Sr is projected on for the shares, and not for the counts.", "The d shell of Sr is wide enough to take in part of the neighbours' states, so its weight in the filled states can be too high.", "These states are calculated without spin–orbit coupling, which would split Ta 5d.", "The remaining notes are on the crystal's structure and ground state.", "The gap in r²SCAN is typically 20 to 30% too narrow, by our tests."], "structure": {"cell": {"a": 3.919, "c": 15.236}, "sites": [["K", "1a", 0, 0, 0], ["Sr", "2g", 0, 0, 0.353], ["Ta", "1d", 0.5, 0.5, 0.5], ["Ta", "2h", 0.5, 0.5, 0.2124], ["O", "2e", 0, 0.5, 0.5], ["O", "2h", 0.5, 0.5, 0.0961], ["O", "2h", 0.5, 0.5, 0.3714], ["O", "4i", 0, 0.5, 0.2398]], "relaxed_in": "r²SCAN", "starting_structure": "a calculated one, made by putting other elements into a structure from the Materials Project or the Crystallography Open Database and relaxing it with the learned potential PET-OMat"}, "values": {"filled_shells": {"K 3p": {"electrons_per_atom": 6.0, "centre_eV": -11.67, "lower_mark_eV": -11.7, "upper_mark_eV": -11.6}, "Ta 5d": {"electrons_per_atom": 2.4, "centre_eV": -3.44, "lower_mark_eV": -4.9, "upper_mark_eV": -1.5}, "O 2p": {"electrons_per_atom": 5.0, "centre_eV": -2.09, "lower_mark_eV": -4.4, "upper_mark_eV": -0.5}}, "shares_within_0.3_eV_of_the_valence_band_top_percent": {"O 2p": 97, "Sr 4d": 1, "Ta 5d": 1, "the rest": 1}, "shares_within_0.3_eV_of_the_conduction_band_bottom_percent": {"Ta 5d": 94, "O 2p": 3, "Sr 4d": 2, "the rest": 1}, "shares_of_the_highest_filled_state_percent": {"O 2p": 99, "the rest": 1}, "shares_of_the_lowest_empty_state_percent": {"Ta 5d": 98, "Sr 4d": 2}}, "ground_state": {"method": "r²SCAN", "program": "our DFT code", "energy_above_hull_meV_per_atom": 32, "magnetic_order": "none"}, "notes_on_the_results": {"notes": ["The highest energy at which K 3p holds most of the states is −11.52 eV, and the next band begins 5.35 eV above that."]}, "run_times": {"this_property": ["Our DFT code, r²SCAN single point with density of states, 2 runs (16 atoms, 147 k-points, 784-point k-mesh for the density of states): 20 to 21 s each on 16 vCPUs (Intel Xeon).", "Of these, the runs added for the analysis of the shells (methods run: r²SCAN) used 5.3 vCPU-minutes.", "Of these, the runs added for the analysis of the band edges (methods run: r²SCAN) used 5.6 vCPU-minutes.", "A calculation may also rest on runs that weren't added for it."]}}